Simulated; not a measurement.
{"formula": "Zn3In2O6", "space_group": "P1", "property": "elastic stiffness", "method": {"name": "r²SCAN, from the stresses under strains of about 1% with the atoms relaxed, at 0 K", "program": "dft", "known_error": "In our tests of r²SCAN on semiconductors and insulators without moments, the bulk modulus was typically 6% from the measured one (167 crystals), and the shear modulus 4%, mostly too high (57)."}, "notes": ["The constants are the independent ones, in Voigt's notation, with x along a and y in the plane of a and b.", "The first three moduli are a polycrystal's, as Hill's means of Reuss's and Voigt's bounds, and they give the sound speeds and the Debye temperature. The hydrostatic bulk modulus is a single crystal's, in the limit of zero pressure. The minimum conductivity is Cahill's estimate of what vibrations alone would carry in the same solid fully disordered, at high temperature, and isn't the crystal's.", "An elastically stable crystal can still have unstable vibrations.", "The remaining notes are on the crystal's structure and ground state.", "The gap of an oxide of Zn, Cd, In or tetravalent Sn in r²SCAN is often half the real one."], "values": {"bulk_modulus_GPa": 148, "shear_modulus_GPa": 45.6, "young_modulus_GPa": 124, "poisson_ratio": 0.36, "elastically_stable": true, "elastic_constants_GPa": {"C11": 230, "C12": 144, "C13": 107, "C22": 234, "C23": 107, "C33": 176, "C44": 46.3, "C55": 44.7, "C66": 45.1, "C14": -0.1, "C15": 5.6, "C16": 0.1, "C24": 0.4, "C25": -4.3, "C26": 0.4, "C34": 1.0, "C35": -2.2, "C36": -1.2, "C45": 0.5, "C46": -4.6, "C56": -0.1}, "density_g_per_cm3": 6.26, "hydrostatic_bulk_modulus_GPa": 144, "bulk_modulus_bounds_GPa": [144, 151], "shear_modulus_bounds_GPa": [45.1, 46.0], "universal_anisotropy_index": 0.14, "bulk_over_shear_modulus": 3.24, "young_moduli_along_x_y_z_GPa": [127, 131, 114], "linear_compressibilities_along_x_y_z_per_TPa": [1.61, 1.56, 3.75], "longitudinal_sound_speed_km_per_s": 5.77, "transverse_sound_speed_km_per_s": 2.7, "mean_sound_speed_km_per_s": 3.04, "debye_temperature_K": 389, "minimum_lattice_thermal_conductivity_W_per_m_K": 1.1}, "structure": {"cell": {"a": 5.815, "b": 6.728, "c": 14.292, "alpha": 83.14, "beta": 85.94, "gamma": 89.96}, "sites": [["Zn", "1a", 0, 0, 0], ["Zn", "1a", 0, 0.5074, 0.0097], ["Zn", "1a", 0.2405, 0.366, 0.5783], ["Zn", "1a", 0.2418, 0.8645, 0.5753], ["Zn", "1a", 0.2988, 0.4602, 0.1977], ["Zn", "1a", 0.3011, 0.9633, 0.193], ["Zn", "1a", 0.4368, 0.6508, 0.3995], ["Zn", "1a", 0.4968, 0.758, 0.0076], ["Zn", "1a", 0.7368, 0.6126, 0.5806], ["Zn", "1a", 0.7387, 0.1156, 0.5758], ["Zn", "1a", 0.8066, 0.2059, 0.191], ["Zn", "1a", 0.939, 0.4152, 0.403], ["In", "1a", 0.3698, 0.0584, 0.7871], ["In", "1a", 0.3663, 0.5636, 0.791], ["In", "1a", 0.4384, 0.1762, 0.3792], ["In", "1a", 0.4996, 0.2548, 0.0094], ["In", "1a", 0.797, 0.7023, 0.1963], ["In", "1a", 0.8677, 0.8093, 0.7921], ["In", "1a", 0.8731, 0.3114, 0.788], ["In", "1a", 0.9386, 0.9044, 0.3837], ["O", "1a", 0.0244, 0.0425, 0.8622], ["O", "1a", 0.022, 0.5398, 0.8671], ["O", "1a", 0.2131, 0.8288, 0.7144], ["O", "1a", 0.2191, 0.3304, 0.7166], ["O", "1a", 0.2601, 0.4367, 0.3605], ["O", "1a", 0.291, 0.9052, 0.3694], ["O", "1a", 0.3144, 0.9924, 0.0445], ["O", "1a", 0.3264, 0.5044, 0.041], ["O", "1a", 0.4113, 0.1281, 0.5343], ["O", "1a", 0.415, 0.6226, 0.5405], ["O", "1a", 0.4499, 0.7112, 0.1987], ["O", "1a", 0.4694, 0.205, 0.2143], ["O", "1a", 0.5206, 0.7943, 0.866], ["O", "1a", 0.5248, 0.29, 0.8626], ["O", "1a", 0.714, 0.5799, 0.7184], ["O", "1a", 0.7157, 0.0783, 0.7147], ["O", "1a", 0.7637, 0.6506, 0.3582], ["O", "1a", 0.7893, 0.181, 0.37], ["O", "1a", 0.8251, 0.751, 0.0414], ["O", "1a", 0.8387, 0.2378, 0.0424], ["O", "1a", 0.9129, 0.3756, 0.5431], ["O", "1a", 0.9108, 0.8715, 0.5357], ["O", "1a", 0.9681, 0.9569, 0.2243], ["O", "1a", 0.9742, 0.446, 0.1916]], "relaxed_in": "r²SCAN", "starting_structure": "a calculated one from the Materials Project"}, "ground_state": {"method": "r²SCAN", "program": "dft", "energy_above_hull_meV_per_atom": 42, "magnetic_order": "none"}, "run_times": {"this_property": ["r²SCAN relaxation in a fixed cell for the elastic constants, 8 runs (44 atoms, 36 k-points): from 4 s (3 steps) to 7 s (5 steps) on one H100 GPU, summing to 45 s.", "r²SCAN relaxation in a fixed cell for the elastic constants, 5 runs (44 atoms, 36 k-points): from 49 s (5 steps) to 95 s (6 steps) on 16 vCPUs, summing to 6.1 min.", "Together these used 97 vCPU-minutes and 45 s of an H100."]}}